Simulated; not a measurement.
{"formula": "Mg6ZrO8", "space_group": "Fm-3m", "property": "quasiparticle band gap", "method": {"name": "G₀W₀ from r²SCAN, without phonons or spin–orbit coupling, but for the values that name the coupling", "program": "dft", "known_error": "In our tests on 47 oxides of early transition metals, G₀W₀ from r²SCAN was nearly always too wide: by 0.3 eV on average against ten band gaps, and by 1.2 against 37 edges of absorption. With Ti, V or Cr that is probably partly because our basis is incomplete."}, "notes": ["For the gap with spin–orbit coupling, each band edge is moved as the coupling moves it in r²SCAN.", "Excitons absorb light below this gap: by some tens of meV in a covalent semiconductor, by up to several tenths of an eV in an oxide, and by 1 to 4 eV where molecular ions or separate groups, such as NO₂⁻ or VO₄³⁻, hold them.", "The DFT code gives the quasiparticle levels, and our own scripts extrapolate them in plane waves and k-points and interpolate them onto a denser mesh of k-points.", "Coordinates of k are in the reciprocal axes of the conventional cell."], "values": {"band_gap_eV": 7.48, "gap_type": "indirect, but nearly direct", "valence_top_at": "near k = (0.33, 0.33, 0)", "conduction_bottom_at": "Γ", "least_direct_gap_eV": 7.53, "least_direct_gap_at": "Γ", "numerical_error_eV": 0.09, "quasiparticle_weight_at_valence_top": 0.79, "quasiparticle_weight_at_conduction_bottom": 0.86, "gap_between_the_same_states_in_r²SCAN_eV": 5.31, "gap_between_the_same_states_with_bare_exchange_eV": 14.9, "band_gap_with_spin_orbit_eV": 7.48, "valence_top_with_spin_orbit_at": "L", "least_direct_gap_with_spin_orbit_eV": 7.51}, "structure": {"cell": {"a": 8.577}, "sites": [["Mg", "24d", 0, 0.25, 0.25], ["Zr", "4a", 0, 0, 0], ["O", "8c", 0.25, 0.25, 0.25], ["O", "24e", 0.2404, 0, 0]], "relaxed_in": "r²SCAN", "starting_structure": "a guess, made by putting other elements into a structure that a learned potential had relaxed, and scaling its cell"}, "ground_state": {"method": "r²SCAN", "program": "dft", "energy_above_hull_meV_per_atom": 139, "band_gap_eV": 5.31, "magnetic_order": "none"}, "notes_on_the_results": {"notes": ["Other k-points, in another valley or along a flat band, lie so near an edge in energy that whether the gap is direct is too close to tell. Taken at face value, the valence band is 0.04 eV lower at L than at a point near k = (0.33, 0.33, 0).", "On 27 k-points, with the screening and the empty bands cut off at 100 eV, G₀W₀'s gap is an unconverged 6.84 eV. Extrapolating the mesh, from 16 and 27 points, changes that by +0.01 eV. Extrapolating the basis, by runs with harder PAW files and cutoffs of up to 260 eV on a coarser mesh, and by a remainder that is fitted to higher cutoffs in small cells, changes it by +0.63 eV. An edge lies between the mesh's points, where the correction is interpolated. The numerical error is about ±0.09 eV, mostly from the basis.", "Spin–orbit coupling changes r²SCAN's gap by under 0.02 eV."]}, "run_times": {"this_property": ["G₀W₀@r²SCAN quasiparticle energies with their ground state, 6 runs (15 atoms): from 7 s (4 k-points, 418 bands, 100 eV screening cutoff) to 36 s (4 k-points, 1,562 bands, 260 eV screening cutoff) on 4 vCPUs (AMD EPYC), summing to 94 s.", "r²SCAN single point with band energies (15 atoms, 4×4×4 k-mesh, bands at 4 k-points): 7 s on 4 vCPUs (AMD EPYC).", "r²SCAN+SOC single point with band energies (15 atoms, 4×4×4 k-mesh, with a search for the band edges over many further k-points): 7 s on 16 vCPUs (AMD EPYC).", "r²SCAN single point with band energies (15 atoms, 4×4×4 k-mesh, bands at 1 k-point): 5 s on 4 vCPUs (AMD EPYC).", "Together these used 8.9 vCPU-minutes."]}}